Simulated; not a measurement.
{"formula": "MnCu4Au5", "space_group": "P4/mmm", "property": "magnetic moments under pressure", "method": {"name": "r²SCAN, from cells of slightly less and more volume with the shape and atoms relaxed, at 0 K", "program": "dft", "known_error": "In our tests of r²SCAN on three strongly magnetic metals, the net moment's fall with pressure was within 12% of the measured one in two of them, but three times too small in YFe₂, and in 29 crystals whose d ln m/d ln V was 1 or more, another meta-GGA found no magnetic order in half, and typically differed by a factor of two in the rest."}, "notes": ["The values leave out spin–orbit coupling.", "The remaining notes are on the crystal's structure and ground state.", "r²SCAN can give a metal moments that are too large, or that the real one lacks, and can choose the wrong order."], "caution": "Some of these results are doubtful; see the notes after them.", "structure": {"cell": {"a": 3.172, "c": 14.81}, "sites": [["Mn", "1a", 0, 0, 0], ["Cu", "2g", 0, 0, 0.2073], ["Cu", "2g", 0, 0, 0.4022], ["Au", "1d", 0.5, 0.5, 0.5], ["Au", "2h", 0.5, 0.5, 0.1075], ["Au", "2h", 0.5, 0.5, 0.3047]], "relaxed_in": "r²SCAN", "starting_structure": "a calculated one from the Alexandria database"}, "values": {"log_moment_slope_with_log_volume": 0.29, "hydrostatic_bulk_modulus_GPa": 146}, "ground_state": {"method": "r²SCAN", "program": "dft", "energy_above_hull_meV_per_atom": 17, "magnetic_order": "ferromagnetic"}, "notes_on_the_results": {"notes": ["With 2% less and more volume (steps of 0.02 in ln V), and the shape and atoms relaxed, in the same magnetic order, the pressure changes by +3.08 and −2.75 GPa, which is a bulk modulus of 146 GPa. Each 1% of volume changes a by 0.41% and c by 0.19%.", "The integral of the spin density's size, which is 0.47 μB per atom, changes by −0.58% when squeezed and by +0.57% when stretched, so d ln m/d ln V is 0.29. The net moment changes by −0.019 and +0.017 μB per formula unit.", "Its elastic constants didn't settle whether the structure is mechanically stable, and these results are for it with its symmetry kept.", "The remaining notes are on the crystal's structure and ground state.", "The crystal's relaxation moved far from the starting structure."]}, "run_times": {"this_property": ["r²SCAN relaxation in a fixed cell, 7 runs (10 atoms, 576 k-points, spin-polarised): from 14 s (1 step) to 52 s (3 steps) on 16 vCPUs, summing to 3.2 min."]}}